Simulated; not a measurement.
{"material": "amorphous Ge₂₈Si₁₇Te₂₉Se₂₆", "nominal_atomic_percent": {"Ge": 28.0, "Se": 26.0, "Si": 17.0, "Te": 29.0}, "how_its_cells_were_made": "A learned potential (a NEP) cooled 6 melts of about 100 atoms (starting temperature 1200 K) at 0.7 K/ps, under 0.3 GPa, and another, PET-MAD, annealed them. VASP, in r²SCAN+rVV10 without spin, then relaxed each glass's atoms and volume at 0 K. The melts were cooled under a load, which was chosen to bring six trial glasses near their measured densities. So fast a quench leaves more disorder than a real glass has, and the composition may really crystallise or unmix.", "cell": "Number 2 of 6. One cell's values scatter about the glass's.", "atoms_in_the_cell": {"Ge": 28, "Se": 26, "Si": 17, "Te": 29}, "structure": {"method": "A learned potential's quench, last relaxed in r²SCAN+rVV10 by our DFT code.", "cubic_cell_side_angstrom": 14.356, "positions_angstrom": {"Ge": [[9.26, 2.23, 13.54], [13.52, 4.67, 0.41], [8.36, 1.14, 3.42], [6.43, 4.86, 5.99], [5.15, 13.16, 10.15], [4.69, 1.72, 13.34], [1.74, 2.14, 3.81], [5.49, 4.07, 9.86], [4.71, 10.24, 0.1], [12.94, 5.76, 4.07], [3.49, 13.14, 1.83], [2.58, 4.51, 3.62], [0.85, 3.64, 13.3], [8.48, 1.17, 9.36], [4.72, 9.53, 11.91], [2.47, 1.25, 7.25], [12.09, 2.72, 10.85], [1.11, 8.27, 4.42], [5.12, 4.34, 3.85], [5.47, 9.41, 7.91], [12.12, 0.36, 1.83], [2.01, 11.21, 9.33], [6.03, 14.2, 12.28], [13.86, 7.04, 11.16], [0.44, 10.57, 2.54], [2.74, 9.06, 10.48], [5.7, 1.66, 6.76], [2.22, 5.92, 1.6]], "Se": [[7.47, 13.32, 4.26], [10.46, 11.03, 3.95], [3.5, 7.96, 1.57], [14.05, 7.59, 8.84], [8.59, 6.63, 5.01], [12.76, 11.28, 10.82], [4.12, 10.72, 4.0], [9.41, 10.38, 0.2], [6.89, 7.5, 8.56], [1.58, 9.47, 6.54], [8.26, 7.04, 14.24], [0.89, 12.44, 4.13], [5.0, 7.41, 5.21], [7.21, 9.41, 2.81], [5.7, 2.28, 2.47], [5.99, 5.79, 2.08], [10.31, 6.88, 8.63], [10.77, 7.63, 2.34], [7.28, 10.18, 6.3], [0.15, 0.21, 9.64], [10.33, 4.14, 12.1], [11.93, 8.44, 5.94], [11.45, 4.68, 5.79], [9.56, 11.05, 8.72], [5.54, 7.27, 12.12], [0.03, 6.78, 1.12]], "Si": [[2.36, 11.26, 5.42], [1.73, 0.41, 11.34], [11.99, 8.37, 8.23], [10.51, 6.66, 6.35], [9.99, 5.98, 0.93], [3.46, 8.51, 3.82], [10.48, 11.73, 1.74], [9.56, 12.95, 7.41], [0.62, 1.25, 13.28], [14.2, 12.29, 9.35], [7.1, 8.44, 4.91], [11.77, 10.64, 8.84], [6.9, 3.87, 1.35], [8.87, 8.6, 1.48], [9.58, 12.92, 4.96], [11.52, 5.43, 13.62], [5.4, 6.53, 9.95]], "Te": [[9.37, 3.77, 2.02], [3.05, 6.9, 9.07], [3.9, 0.76, 4.92], [6.8, 3.52, 13.17], [1.21, 8.46, 12.48], [11.08, 0.55, 4.46], [9.64, 13.93, 0.96], [8.08, 3.76, 9.32], [13.15, 3.42, 2.66], [0.04, 4.39, 10.87], [12.47, 1.06, 13.0], [10.84, 0.55, 8.39], [4.19, 3.91, 7.42], [7.13, 13.7, 7.96], [12.9, 12.06, 1.05], [5.87, 12.74, 0.19], [0.23, 1.94, 5.97], [2.16, 11.3, 0.41], [7.98, 2.61, 5.77], [13.03, 12.02, 7.13], [6.41, 10.78, 10.32], [1.12, 5.72, 5.43], [3.1, 4.78, 13.79], [8.65, 0.05, 11.74], [3.25, 12.61, 7.4], [11.64, 7.61, 12.36], [3.55, 2.16, 10.82], [1.42, 0.67, 1.29], [2.8, 12.48, 11.56]]}}, "density": {"method": "The volume that VASP's r²SCAN+rVV10 gave after the learned potential's quench.", "known_error": "It was about 4% under the measured density in 32 chalcogenide glasses and films.", "g_per_cm3": 4.64}, "thermal_conductivity": {"method": "Calculated by the harmonic theory of Allen and Feldman, in r²SCAN+rVV10 without spin, by our plane-wave PAW DFT code. That relaxed the cell's atoms again at its volume, to 0.003 eV/Å, and found its force constants by perturbation theory, at 300 eV and Γ. They were interpolated to 4×4×4 wavevectors. The long-ranged forces of the Born charges are left out in this cell, where the filled and empty levels at that k-point, which may be a defect's, lie within 0.5 eV, and the levels there are smeared by 0.05 eV. A mode's diffusivity sums its couplings to the others by the heat flux, and we gave that sum's delta function a Gaussian's standard deviation of 0.4 meV, which is four spacings of the lower half of the modes. The modes have Bose–Einstein statistics, and the structure is frozen at every temperature. Anharmonicity, the long free paths of sound waves, any electrons' heat and a film's interfaces are left out.", "known_error": "It usually reads low, and it failed its check on changes. For about 35 chalcogenide glasses and films at room temperature, it gave a median of about 0.75 of the measured value, and 0.6 to 1.15 for eight in ten. Most bulk selenides read about 0.7, as did Ge₂Sb₂Te₅, the best-measured film, while one laboratory's films and two Te-rich glasses mostly read high. It followed the changes among bulk Ge–Ga–Se glasses, but among like tellurides it did worse than assuming none. Other temperatures are unchecked, and many such glasses soften or crystallise below 600 K.", "at_300_k_w_per_m_k": 0.157, "along_x_y_and_z_at_300_k_w_per_m_k": [0.16, 0.168, 0.142], "by_temperature_w_per_m_k": {"100 K": 0.143, "150 K": 0.151, "200 K": 0.154, "250 K": 0.156, "300 K": 0.157, "400 K": 0.158, "500 K": 0.158, "600 K": 0.159}}, "run_times": ["r²SCAN+rVV10 relaxation, perturbation theory and Allen–Feldman sums in our DFT code (100 atoms): 839 s on 16 vCPUs (AMD EPYC)."]}